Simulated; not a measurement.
{"formula": "YAl3", "space_group": "P6_3/mmc", "property": "orbital make-up of the electronic states", "method": {"name": "r²SCAN, with Löwdin's projections of the states", "program": "our DFT code", "known_error": "In our tests on 61 crystals, our DFT code and VASP agreed within 0.05 eV on a centre and 1 point on a share nine times in ten, but another choice of orbitals often changes a share by 10 to 60% of itself, and typically moves a centre by 0.1 eV, or by 0.3 for an early metal's d and 0.7 for a metal's p."}, "notes": ["Our DFT code projects the states on free atoms' orbitals, made orthogonal by Löwdin's method, and our own script averages over energy, so counts and shares are approximate.", "A shell's centre is the mean energy of the middle 80% of its filled states, over all its element's atoms, and its marks are the means around their 10% and 90% points. Its count includes its share of the bonds, so a formally empty shell has one too.", "Energies are from the Fermi level, and states are counted down to −17 eV. A shell may have gaps between its marks, so its centre is a mean and needn't be a level. Weight in a distant band can pull a mark far out, and the centre too.", "Densities of states are of both spins, and are converged to about 5%, except beside narrow peaks and in dips. Those at the Fermi level are averaged over about 0.1 eV, so beside a steep edge they take in its tail.", "The rest of the states lies in shells that aren't named, such as most elements' outer s, or in no orbital, as between the atoms. Most metals' empty p shells aren't projected on, so their neighbours' counts and shares take in part of that weight.", "The d shell of Y is wide enough to take in part of the neighbours' states, so its weight in the filled states and at the Fermi level can be too high.", "The remaining notes are on the crystal's structure and ground state.", "A crystal with this formula and space group has been made, but this one began from another, predicted structure, and needn't have the same arrangement of atoms."], "values": {"filled_shells": {"Y 4d": {"electrons_per_atom": 2.6, "centre_eV": -2.39, "lower_mark_eV": -5.5, "upper_mark_eV": -0.6}, "Al 3p": {"electrons_per_atom": 2.0, "centre_eV": -3.25, "lower_mark_eV": -7.2, "upper_mark_eV": -0.9}}, "states_at_the_fermi_level_per_eV_per_atom": 0.25, "mean_states_per_eV_per_atom_in_ranges_from_the_fermi_level": {"−1.5 to 0 eV": 0.38, "−0.3 to 0 eV": 0.25, "0 to 0.3 eV": 0.25, "0 to 1.5 eV": 0.4}, "shares_at_the_fermi_level_percent": {"Al 3p": 48, "Y 4d": 34, "the rest": 18}, "states_at_the_fermi_level_per_eV_per_atom_of_its_element": {"Y 4d": 0.34, "Al 3p": 0.16}}, "structure": {"cell": {"a": 6.111, "c": 9.521}, "sites": [["Y", "2a", 0, 0, 0], ["Y", "2c", "1/3", "2/3", 0.25], ["Al", "6g", 0.5, 0, 0], ["Al", "6h", 0.8156, 0.6312, 0.25]], "relaxed_in": "r²SCAN", "starting_structure": "a guess, made by putting other elements into another crystal's structure, and relaxing or resizing it with learned potentials"}, "ground_state": {"method": "r²SCAN", "program": "our DFT code", "energy_above_hull_meV_per_atom": 15, "magnetic_order": "none"}, "notes_on_the_results": {"notes": ["Within 1.5 eV of the Fermi level the density of states, per eV and atom and averaged over about 0.1 eV, is highest (0.67) at +1.35 eV. Within 1.5 eV of the Fermi level it is lowest (0.24) at −0.10 eV.", "The remaining notes are on the crystal's structure and ground state.", "The crystal lies 15 meV per atom above another structure of this formula, one from the Materials Project in space group P6_3/mmc too but with its atoms arranged differently."]}, "run_times": {"this_property": ["Our DFT code, r²SCAN single point with density of states (16 atoms, 196 k-points, 1,183-point k-mesh for the density of states): 23 s on 16 vCPUs (Intel Xeon)."]}}